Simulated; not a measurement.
{"formula": "BaMo3O10", "space_group": "P2_1/c", "property": "point defect", "of": {"defect": "Mn on Mo's site", "site": ["Mo", "4e", 0.3479, 0.6276, 0.4148]}, "method": {"name": "r²SCAN supercell at one k-point, searched from several starting structures in PBEsol, relaxed in VASP, given its energies by single points in our DFT code, corrected for its size, and set against HSE06's band edges", "program": "VASP 6.6.1 for the supercells' structures, with our DFT code for their energies, our DFT code for the band edges and the permittivity, and pydefect 0.10.1 for the correction", "known_error": "Twenty-nine levels of Ti to Cu, nearly all in tetrahedral semiconductors, were 0.2 eV from measured ones on average, but both in gaps of over 3.5 eV were 0.8 too high; formation energies were 0.5 eV off for Schottky and Frenkel pairs, nearly all in halides, and a like calculation of neutral oxygen vacancies was 0.8 eV off. All those tests but the oxygen vacancies' had VASP's energies for the supercells, and not our DFT code's. The cells weren't relaxed again in our DFT code, which would usually change the energies only slightly. A capture's relaxation and emission peak are more sensitive to that."}, "notes": ["O₂ is taken as no richer than at 1000 K and 1 bar, and all else is at 0 K.", "The remaining notes are on the crystal's structure and ground state.", "The gap in r²SCAN is typically 20 to 30% too narrow, by our tests."], "caution": "Some of these results are doubtful; see the notes after them.", "structure": {"cell": {"a": 7.064, "b": 7.571, "c": 15.137, "beta": 106.35}, "sites": [["Ba", "4e", 0.1779, 0.1278, 0.3165], ["Mo", "4e", 0.2818, 0.137, 0.6002], ["Mo", "4e", 0.3296, 0.6473, 0.6348], ["Mo", "4e", 0.3479, 0.6276, 0.4148], ["O", "4e", 0.1069, 0.1468, 0.6607], ["O", "4e", 0.111, 0.6113, 0.6617], ["O", "4e", 0.1466, 0.1297, 0.4877], ["O", "4e", 0.189, 0.6152, 0.3066], ["O", "4e", 0.1961, 0.6359, 0.4909], ["O", "4e", 0.3439, 0.6128, 0.1195], ["O", "4e", 0.3663, 0.1205, 0.1149], ["O", "4e", 0.4332, 0.6394, 0.9157], ["O", "4e", 0.4318, 0.1128, 0.929], ["O", "4e", 0.4954, 0.135, 0.7577]], "relaxed_in": "r²SCAN", "starting_structure": "a calculated one from the Alexandria database"}, "values": {"host_band_gap_eV": 3.76, "stable_charges": [1, 0, -1, -2], "further_charges_may_be_stable": true, "transition_levels": [{"charges": "+1/0", "above_valence_band_eV": 1.86, "below_conduction_band_eV": 1.9}, {"charges": "0/-1", "above_valence_band_eV": 2.74, "below_conduction_band_eV": 1.02}, {"charges": "-1/-2", "above_valence_band_eV": 2.92, "below_conduction_band_eV": 0.84}], "formation_energy_with_fermi_level_at_valence_band_top_eV": {"+1": 0.77, "0": 2.63, "-1": 5.37, "-2": 8.29}, "formation_energy_with_fermi_level_in_mid_gap_eV": 2.63, "growth_for_these_energies": {"favours_the_defect": "most", "chemical_potentials_from_elements_at_0_K_eV": {"Mn": -3.83, "Mo": -4.98}, "in_equilibrium_with": ["the phases into which the crystal would decompose, in its place", "O₂ gas at 1000 K and 1 bar", "solid MoO₃ from the Materials Project", "solid MnO₂ from the Materials Project"]}, "unpaired_electrons": {"+1": 0, "0": 1, "-1": 2, "-2": 3}, "capture_of_a_carrier": {"charge_before": 1, "captures": "electron", "zero_phonon_line_eV": 1.9, "relaxation_energy_eV": 0.87, "mean_phonon_energy_meV": 75, "huang_rhys_factor": 11.6, "classical_barrier_to_nonradiative_capture_eV": 0.31, "emission_peak_if_radiative_eV": 1.03, "emission_width_at_300_K_eV": 0.63}}, "ground_state": {"method": "r²SCAN", "program": "our DFT code", "energy_above_hull_meV_per_atom": 6, "magnetic_order": "none"}, "notes_on_the_results": {"notes": ["Charges from +1 to −3 were calculated, in a supercell of 112 atoms whose images lie 10.4 Å apart. There, at one mean-value k-point, away from Γ, VASP relaxed 32 defect structures with PBEsol, and then, with r²SCAN, the best at each charge that the defect held. A relaxation stops, often at its first step in the second functional, once it is predicted to gain under 4 meV more in the first or 8 meV in the second, and that gain is counted. One that runs out of steps may have up to 50 meV left. The size correction (after Kumagai and Oba) uses a static permittivity of 10 to 39 by axis. Of three sites it is on the one that is lowest at a charge of +1, by 0.48 and 0.55 eV in PBEsol. Its other charges were started only there, and on another site its levels may differ.", "Aligned by the mean electrostatic potential, HSE06's valence-band top lies 0.71 eV below r²SCAN's, and its conduction-band bottom 0.31 eV above r²SCAN's, whose gap is 2.75 eV with the supercell's settings. Unless it is said below, a deep level stays put while those edges move, so its depth changes by that edge's shift.", "The formation energies and levels are from single points in our DFT code with r²SCAN, at the same k-point, on the structures that VASP relaxed: the perfect cell's and the defect's at charges of +1, 0, −1, −2 and −3. The elements' energies are our DFT code's too, as the chemical potentials are. The structures, the spins, the orbitals that decide which states count and the relaxation that follows a capture are VASP's. So are r²SCAN's own gap and band edges above, and the energy by which the perfect crystal traps a carrier, which therefore compares only roughly with the energies here.", "At a charge of +1, it has 4 O at 1.58 to 1.63 Å, where Mo had 4 O at 1.71 to 1.91 Å, and lies 0.4 Å off the site. At a charge of 0, with one unpaired electron and 84% of the atoms' spin on one Mn, it has 4 O at 1.60 to 1.69 Å, where Mo had 4 O at 1.71 to 1.91 Å, and lies 0.3 Å off the site. At a charge of −1, with two unpaired electrons and 88% of the atoms' spin on one Mn, it has 5 O at 1.62 to 1.89 Å, where Mo had 4 O at 1.71 to 1.91 Å. At a charge of −2, with three unpaired electrons and 87% of the atoms' spin on one Mn, it has 5 O at 1.70 to 2.04 Å, where Mo had 5 O at 1.71 to 2.19 Å, and lies 0.3 Å off the site.", "These energies put the crystal 6 meV per atom above its competing phases of other formulas, which is within the functional's error, so it is taken as level with them, which narrows the chemical potentials' range or fixes them.", "At a charge of +1 the defect can capture an electron from the conduction-band bottom, which frees 1.90 eV. The atoms then move, by 2.9 amu^½ Å in mass-weighted distance, and give 0.87 eV to phonons, so the emission peaks at 1.03 eV. Of that relaxation, 0.30 eV is the correction for the cell's size, mostly for the ions' polarisation beyond it. The motion and its forces are only those within the cell. By the forces that set off that motion, the phonons' mean energy is 75 meV, and so the Huang–Rhys factor is 12. That makes the band 0.60 eV wide at half its height in the cold, and 0.63 eV at 300 K. The two states' parabolas cross 0.31 eV up, which is the classical barrier to capture without light. Any error in HSE06's gap passes into these energies. Stiff modes rule the phonons' mean energy, so the Huang–Rhys factor is a lower bound. This isn't the light of a transition within Mn's own d or f shells, which wasn't calculated. The electron is taken from its band's edge, though by this method it first traps itself in this crystal, by 0.38 eV, which would lower the zero-phonon line by as much. In our tests in GaN, this method's emission peaks were 0.15 to 0.9 eV too low.", "At a charge of −3 at least one starting structure didn't settle, or rearranged the whole cell, and is left out. Where Mn has a partly filled d or f shell, its levels are less sure, since r²SCAN misplaces such a shell. At a charge of −3 a state with four unpaired electrons lay lowest in PBEsol, but had some of its charge in a band. So the one that was kept, with no unpaired electrons, may be an excited state, and that charge more stable than it seems.", "These numbers aren't settled, and are only for information. With the Fermi level at the valence-band top, the formation energy came out at 13.06 eV at a charge of −3.", "The charge −1 is stable by only 0.09 eV, which is within this method's error, so it may not be stable at all. Only the nearest neighbours are listed, so longer bonds may be left out. In such a compound of Mo, HSE06's gap may be too wide as well as too narrow, and the levels' depths err with it. The edges' error also passes into the formation energies of charged states, and of those with a shallow or localised carrier."]}, "run_times": {"this_property": ["Our DFT code, r²SCAN single point (56 atoms, 18 k-points): 12 s on 16 vCPUs (AMD EPYC).", "Our DFT code, HSE06 single point with band energies (56 atoms, 18 k-points, bands at 2 k-points): 11 min on 32 vCPUs (AMD EPYC).", "Our DFT code, r²SCAN single point with band energies (56 atoms, 24 k-points, bands at 4 k-points): 20 s on 16 vCPUs (AMD EPYC).", "Our DFT code, r²SCAN DFPT Γ-point phonons, permittivity and Born charges with their ground state (56 atoms, 24 k-points, further k-points of its own for the field's response): 6.3 min on 16 vCPUs (AMD EPYC).", "pydefect, finite-size charge corrections, 33 runs: 2 to 4 s each on 4 vCPUs, summing to 89 s.", "Our DFT code, r²SCAN single point, 6 runs (112 atoms, 1 k-point): from 2.3 min to 6.7 min (spin-polarised, charged cell) on 4 vCPUs (Intel Xeon), summing to 25 min.", "Its runs, timed or not, include those on the perfect crystal, and any on an element, but not those behind its hull of competing phases."]}}